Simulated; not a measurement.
{"formula": "Mn5AuS8", "space_group": "F-43m", "property": "magnetocrystalline anisotropy and orbital moments", "method": {"name": "r²SCAN with spin–orbit coupling, by second variation with a local stand-in for r²SCAN's exchange–correlation kernel in the spins' response", "program": "dft", "known_error": "We haven't tested its orbital moments against measurements."}, "notes": ["Orbital moments are means over a site's atoms, within atomic spheres, in second variation, and positive where parallel to the atom's spin.", "The finest k-mesh has 216 points, with 147 empty bands and a smearing of 0.1 eV.", "The remaining notes are on the crystal's structure and ground state.", "Without a U, r²SCAN can turn an insulating sulfide or selenide with moments into a metal, as r²SCAN did GaV₄S₈ in our tests, though most such metals had no gap in HSE06 either.", "r²SCAN can give a metal moments that are too large, or that the real one lacks, and can choose the wrong order.", "r²SCAN's large moments on Mn made several metals' volumes over 5% too large in our tests."], "caution": "The crystal's structure or ground state is in some doubt; see the notes after the results.", "structure": {"cell": {"a": 10.16}, "sites": [["Mn", "4a", 0, 0, 0], ["Mn", "16e", 0.6257, 0.6257, 0.6257], ["Au", "4c", 0.25, 0.25, 0.25], ["S", "16e", 0.3875, 0.3875, 0.3875], ["S", "16e", 0.8656, 0.8656, 0.8656]], "relaxed_in": "r²SCAN", "starting_structure": "a calculated one from the Alexandria database"}, "values": {"anisotropy_constant_MJ_per_m3": null, "spin_magnetisation_T": 0.44, "orbital_moments_μB": {"spins along a": {"Mn1": 0.002, "Mn2": -0.005, "Au": 0.07, "S1": -0.004}}}, "ground_state": {"method": "r²SCAN", "program": "dft", "energy_above_hull_meV_per_atom": 34, "magnetic_order": "ferrimagnetic"}, "notes_on_the_results": {"notes": ["In the calculated order, spins are parallel out to 3.61 Å, and opposed in all of the Mn1–Mn2 pairs at 4.21 Å. An element's sites are numbered as they come in the structure. The real crystal's pattern can be another.", "Spin–orbit coupling is added to the collinear state by second variation. In r²SCAN the spin moments within atomic spheres are Mn1 −4.01, Mn2 3.66, Au −0.16, S1 −0.18, S2 −0.04 μB.", "The crystal and its order are cubic, so to second order in the coupling no direction is favoured. The fourth-order constant that is left isn't calculated. In a metal it is usually some hundredths of a MJ/m³, but can be much more where an atom has a large orbital moment.", "The remaining notes are on the crystal's structure and ground state.", "The Mn ions lie on a symmetry axis and, by a rough count from the net moment, may have their d level partly filled, and no run started from a Jahn–Teller distortion that alternates from ion to ion. So r²SCAN could have missed a gap that needs such a distortion, or an order of the orbitals or charges."]}, "run_times": {"this_property": ["r²SCAN single point with force-theorem magnetic anisotropy (14 atoms, 6×6×6 k-mesh, spin-polarised): 28 s on 16 vCPUs (AMD EPYC)."]}}